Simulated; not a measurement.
{"formula": "Sc6InS4", "space_group": "Cmcm", "property": "optical response and colour of a metal", "method": {"name": "r²SCAN", "program": "dft", "known_error": "In our tests on 21 metals, its reflectance near 633 nm missed the measured one by 4 percentage points in the median, but by 19 to 28 in copper, TiN and AuAl₂, and in an earlier test by 38 in VN."}, "notes": ["The spectrum is that of independent particles, without local fields or spin–orbit coupling. The free electrons' damping isn't calculated, but taken as 0.1 eV. The transitions between bands are smeared by 0.1 eV, and their lifetimes, which would smooth peaks and dips, are left out.", "A reflectance is a flat surface's at normal incidence, and the colour is that of its mirror reflection in daylight. They and ε are means over polarisations. The film is free-standing and has that mean ε, and the sunlight is AM1.5G. The sphere is far smaller than the wavelength, and a value for a range is a mean over photon energy.", "The lowest plasmon is taken as the first energy at which ε₁ rises through zero with an ε₂ under 2, or under 5 if that zero is sharp. The strongest peak of energy loss can lie far higher. Over 8 eV ε₁ often grazes zero, so the plasmon can be many eV wide, and another zero could have counted. Its energy hasn't been tested against measurement."], "values": {"unscreened_plasma_energy_of_free_electrons_eV": 2.21, "least_unscreened_plasma_energy_over_polarisations_eV": 1.59, "polarisation_of_plasmon_and_onset": "along a", "lowest_plasmon_eV": 12.26, "interband_onset_eV": null, "reflectance_percent": {"450 nm": 35, "550 nm": 49, "633 nm": 57, "650 nm": 57}, "permittivity_at_633_nm": {"ε1": -5.7, "ε2": 12}, "interband_ε2": {"0.5 eV": 66, "0.75 eV": 41, "1 eV": 30, "1.25 eV": 23, "1.5 eV": 17, "2 eV": 11, "3 eV": 6.5, "5 eV": 5.8}, "plasmonic_quality_−ε1/ε2_at_633_nm": 0.49, "colour_CIELAB": {"L*": 75, "a*": 3, "b*": 15, "C*": 16}, "sunlight_absorbed_by_an_opaque_piece_percent": 45, "daylight_through_a_10_nm_film_percent": 45, "width_of_hyperbolic_range_eV": 0.0, "absorption_of_a_small_sphere_in_water_um2_per_um3": {"400 to 700 nm": 30, "700 to 1350 nm": 7.5}, "mean_interband_ε2_from_800_to_2500_nm": 33}, "structure": {"cell": {"a": 3.685, "b": 12.318, "c": 18.866}, "sites": [["Sc", "4a", 0, 0, 0], ["Sc", "4c", 0, 0.1438, 0.25], ["Sc", "8f", 0, 0.2731, 0.5849], ["Sc", "8f", 0, 0.4599, 0.1586], ["In", "4c", 0, 0.8305, 0.25], ["S", "8f", 0, 0.0915, 0.1214], ["S", "8f", 0, 0.3617, 0.0403]], "relaxed_in": "r²SCAN", "starting_structure": "a guess, made by putting other elements into another crystal's structure, and relaxing or resizing it with learned potentials"}, "ground_state": {"method": "r²SCAN", "program": "dft", "energy_above_hull_meV_per_atom": 0, "magnetic_order": "none"}, "notes_on_the_results": {"notes": ["The DFT code found the electrons' ground state again for the spectrum, with its own PAW datasets, at the structure that an earlier build had relaxed. The spectrum's ε₁ includes, at each photon energy, the part from the empty bands above those that are summed, and from the atoms' cores where their datasets allow that.", "The free electrons' plasma energy is 2.21 eV (2.6 along a, 2.3 along b and 1.6 along c). The plasmon is given for light polarised along a, where the crystal conducts best. That polarisation's ε₁ first rises through zero at 2.81 eV, but with an ε₂ of 5.6 that is too damped to count as a plasmon. The lowest zero that is sharp, or has little loss, is the plasmon at 12.26 eV.", "Up to 8 eV, the mean ε₂ of the transitions between bands has a local peak of 6.2 at 6.6 eV. For light polarised along a, the ε₂ of the transitions between bands is already over 1 at 0.3 eV, the lowest energy that is looked at, so no onset is given. A clear window, in which it stays under 1 just above the plasmon, is looked for only where the plasmon lies under 5 eV.", "At 633 nm, by axis, ε is −5.9 + 9.4i along a, −2.5 + 12i along b and −8.7 + 13i along c. Depending on the polarisation, it reflects 58% along a, 50% along b and 63% along c, a contrast of 13 points.", "Between 0.5 and 5 eV, a small sphere of it in water absorbs with its most prominent peak at 3.76 eV, where its cross-section for each volume is 43 μm² per μm³ and ε is 0.78 + 5.2i for the polarisation that absorbs most. The sphere's plasmon needs ε₁ near −3.5 and a small ε₂.", "From 6.97 eV to 7.75 eV, ε₁ is negative for one polarisation and positive for another, and that is the widest of several such stretches. But to count as hyperbolic it has to be larger in size than ε₂ in both, and no such range is 0.05 eV wide. Within that stretch it comes nearest at 7.44 eV, where ε is −0.45 + 5.0i along a, 0.07 + 5.3i along b and 0.61 + 5.6i along c.", "ε₁ only grazes zero at the plasmon of 12.26 eV, so a small change in ε₁ would remove that crossing. At energies just above the plasmon it stays under 0.05, and it turns negative again at 12.48 eV. Its widest positive stretch after that is from 17.91 eV to the spectrum's end, at 21.85 eV."]}, "run_times": {"this_property": ["r²SCAN single point with independent-particle optics (22 atoms, 160 k-points, 184 empty bands, k·p interpolation between the k-points): 3.8 min on 16 vCPUs (Intel Xeon)."]}}